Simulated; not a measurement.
{"formula": "CaScAu2", "space_group": "P4/mmm", "property": "relaxed structure and formation energy", "method": {"name": "r²SCAN", "program": "our DFT code", "known_error": "On alloys and other crystals with few anions or none in our tests, it missed measured formation enthalpies by 0.05 eV per atom and volumes by 1.5% on average. Its competing phases and elements may have used any of our builds. Put on one zero, their energies agreed within 0.13 meV per atom in nine of ten, but about one magnetic run in fifty ended in another state."}, "notes": ["A learned potential took the relaxation's first steps, and DFT finished it. No distortion of lower symmetry was looked for, except any that an order of spins or orbitals brings, so the crystal may be unstable against one.", "The values with spin–orbit coupling rest on a further run, with no atom moved. All the others leave it out. In our tests on six compounds, our DFT code and VASP differed by 0.01 eV per atom on average in the coupling's effect on the formation energy.", "The hull is built from a list of measured and predicted phases of these elements, in the same method. Most of those were relaxed by a learned potential and then loosely by DFT, which in a few left the potential's cell as it was.", "In our tests the cohesive energies of 22 transition metals missed by 0.4 eV per atom on average, and a compound carries its elements' errors in proportion.", "The states at the Fermi level are averaged over about 0.1 eV.", "The formation energy is relative to fcc Ca, hcp Sc (ferromagnetic in r²SCAN, unlike the real metal; the moments lower that metal by about 40 meV per Sc atom) and fcc Au."], "structure": {"cell": {"a": 4.97, "c": 3.4}, "sites": [["Ca", "1a", 0, 0, 0], ["Sc", "1c", 0.5, 0.5, 0], ["Au", "2e", 0, 0.5, 0.5]], "relaxed_in": "r²SCAN", "before_relaxation": {"source": "a calculated one from the Alexandria database", "space_group": "P4/mmm", "cell": {"a": 4.992, "c": 3.454}, "sites": [["Ca", "1a", 0, 0, 0], ["Sc", "1c", 0.5, 0.5, 0], ["Au", "2e", 0, 0.5, 0.5]]}}, "values": {"formation_energy_eV_per_atom": -0.795, "energy_above_hull_meV_per_atom": 62, "cohesive_energy_eV_per_atom": 4.03, "band_gap_eV": 0.0, "states_at_fermi_level_per_eV_per_atom": 0.63, "unenhanced_sommerfeld_coefficient_mJ_per_K2_per_mol_of_atoms": 1.49, "density_g_per_cm3": 9.47, "volume_Å3_per_atom": 21.0, "magnetic_order": "none", "formation_energy_with_spin_orbit_eV_per_atom": -0.816, "band_gap_with_spin_orbit_eV": 0.0, "states_at_fermi_level_with_spin_orbit_per_eV_per_atom": 0.59, "dimensions_of_bonding": 3, "is_polar": false, "nearest_neighbours_Å": {"Ca–Au": 3.01, "Sc–Au": 3.01}, "neighbours": {"Ca": "8 Au at 3.01 Å, 2 Ca at 3.40 Å and 4 Sc at 3.51 Å", "Sc": "8 Au at 3.01 Å, 2 Sc at 3.40 Å and 4 Ca at 3.51 Å", "Au": "4 Ca at 3.01 Å, 4 Sc at 3.01 Å and 6 Au (2 at 3.40 and 4 at 3.51 Å)"}, "lowest_mixture_of_other_formulas": [{"formula": "CaAu", "space_group": "P2_1/m", "share_of_atoms": 0.5, "formation_energy_eV_per_atom": -0.853, "structure_is_by_analogy": true}, {"formula": "ScAu", "space_group": "Cmcm", "share_of_atoms": 0.5, "formation_energy_eV_per_atom": -0.86, "structure_is_by_analogy": true}], "energy_above_that_mixture_meV_per_atom": 62}, "notes_on_the_results": {"notes": ["The ScAu in the mixture lies 5 meV per atom below a measured form, which is in space group Pm-3m (COD 1510291).", "Another structure of this formula, one built by analogy with a form of ScMgAu₂, in space group Fm-3m, lies 30 meV per atom above the crystal.", "No lower state came from starting with parallel or opposed spins."]}, "run_times": {"relaxation_and_ground_state": ["The learned potential PET-MAD, first guess at the structure, which DFT may not use (4 atoms): 12 s on 4 vCPUs (AMD EPYC).", "Our DFT code, r²SCAN single point, 11 runs: from 5 s (4 atoms, 350 k-points, light settings) to 32 s (8 atoms, 192 k-points, spin-polarised, light settings) on 4 vCPUs (Intel Xeon), summing to 2.9 min.", "Our DFT code, r²SCAN relaxation (4 atoms, 432 k-points, 6 steps): 17 s on 4 vCPUs (Intel Xeon).", "Our DFT code, r²SCAN relaxation (4 atoms, 2,560 k-points, 5 steps): 18 s on 16 vCPUs (Intel Xeon).", "Our DFT code, r²SCAN single point with band energies (4 atoms, 504 k-points, bands at 249 k-points): 12 s on 4 vCPUs (Intel Xeon).", "Our DFT code, r²SCAN single point with density of states (4 atoms, 1,728 k-points): 23 s on 4 vCPUs (Intel Xeon).", "Our DFT code, r²SCAN+SOC single point with density of states (4 atoms, 1,728 k-points): 26 s on 16 vCPUs (Intel Xeon).", "Together these used 27 vCPU-minutes."]}}